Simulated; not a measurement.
{"formula": "Cu2CoCrO4", "space_group": "P-3m1", "property": "a calculation that gave no result", "of": {"calculation": "the phonons' Boltzmann equation", "settings": {"functional": "r2SCAN+U", "temperature": 300, "grain": 100}}, "method": {"name": "the phonons' Boltzmann equation, for the crystal as relaxed in r²SCAN+U (U = 2.3 eV on Co and 1 eV on Cr)", "program": "dft"}, "notes": ["The remaining notes are on the crystal's structure and ground state.", "r²SCAN binds monovalent Cu in oxides too weakly against divalent Cu and the metal, by about 0.1 eV for each Cu atom in our test against measurement. So it makes Cu₂O unstable against CuO and Cu, though the real one is stable.", "In our tests on oxides, the gap in r²SCAN with a U missed measured ones by 0.5 eV on average, and was about as often too wide as too narrow.", "r²SCAN+U can choose the wrong magnetic order, or give one to a crystal that really has none."], "caution": "Some of these results are doubtful; see the notes after them.", "structure": {"cell": {"a": 2.898, "c": 11.349}, "sites": [["Cu", "2d", "1/3", "2/3", 0.2453], ["Co", "1a", 0, 0, 0], ["Cr", "1b", 0, 0, 0.5], ["O", "2d", "1/3", "2/3", 0.0841], ["O", "2d", "1/3", "2/3", 0.4078]], "relaxed_in": "r²SCAN+U (U = 2.3 eV on Co and 1 eV on Cr)", "starting_structure": "a calculated one from the Open Quantum Materials Database"}, "ground_state": {"method": "r²SCAN+U", "program": "dft", "energy_above_hull_meV_per_atom": 17, "magnetic_order": "antiferromagnetic"}, "notes_on_the_results": {"notes": ["Those differ slightly, which adds to the error of any difference between the runs, and can by itself fail a check.", "It was stopped before it finished.", "The remaining notes are on the crystal's structure and ground state.", "A non-collinear magnetic order, of which none was calculated, is likely to be lower.", "In its magnetic order, a distortion strains the crystal by up to 0.2% and shifts atoms by up to 0.02 Å, which is averaged out in the structure that is given."]}, "run_times": {"this_calculation": ["PBEsol+U single point (32 atoms, 24 k-points, spin-polarised): 28 s on 4 vCPUs (AMD EPYC).", "PBEsol+U single point (32 atoms, 120 k-points, spin-polarised): 23 s on 16 vCPUs (AMD EPYC).", "Drawing of randomly displaced supercells: 2 s on 4 vCPUs (AMD EPYC).", "PBEsol+U relaxation (32 atoms, 24 k-points, spin-polarised, 6 steps): 20 s on 16 vCPUs (AMD EPYC).", "r²SCAN+U single point, with its SCF unconverged, 8 runs (spin-polarised): from 39 min (96 atoms, 12 k-points) to 3.0 h (160 atoms, 6 k-points) on 16 vCPUs (AMD EPYC), summing to 14 h.", "r²SCAN+U single point, 2 runs (96 atoms, 12 k-points, spin-polarised): 39 to 42 min each on 16 vCPUs (AMD EPYC).", "r²SCAN+U single point, 5 runs (spin-polarised): from 87 min (96 atoms, 12 k-points) to 3.7 h (160 atoms, 6 k-points) on 32 vCPUs, summing to 13 h.", "PBEsol+U single point with band energies, 3 runs (32 atoms, 120 k-points, spin-polarised): from 37 s (bands at 34 k-points) to 49 s (bands at 77 k-points) on 16 vCPUs (AMD EPYC), summing to 2.1 min.", "PBEsol+U DFPT permittivity and Born charges with their ground state (32 atoms, 64 k-points, further k-points of its own for the field's response, spin-polarised): 2.3 min on 16 vCPUs (AMD EPYC).", "r²SCAN+U single point, unfinished, 2 runs (160 atoms, 16 k-points, spin-polarised): 5.0 h each on 32 vCPUs (AMD EPYC).", "r²SCAN+U single point, unfinished, 2 runs (160 atoms, 8 k-points, spin-polarised): 5.0 h each on 16 vCPUs (AMD EPYC).", "r²SCAN+U single point (128 atoms, 12 k-points, spin-polarised): 30 min on 16 vCPUs (AMD EPYC).", "Together these used 1133 vCPU-hours."]}}